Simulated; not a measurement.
{"formula": "SrMgZn3", "space_group": "P4_2/mmc", "property": "plasma frequency and Fermi velocity", "method": {"name": "r²SCAN", "program": "The DFT code and BoltzTraP2 26.3.1", "known_error": "In our tests on 28 metals, its plasma frequencies missed the measured ones by 13% in the median and were mostly too high, most of all in the magnets Fe and FeSn, at 1.7 and 2.6 times the measured."}, "notes": ["BoltzTraP2 interpolated the bands from 1518 irreducible k-points. The sums over the Fermi surface are at 300 K, without spin–orbit coupling. The plasma frequency is Drude's, unscreened. All electrons are taken to have one mean free path λ, which isn't calculated. Correlations that make electrons heavier are left out."], "values": {"plasma_frequency_eV": 6.28, "rms_fermi_velocity_1e5_m_per_s": 7.91, "resistivity_times_mean_free_path_1e-16_ohm_m2": 10.4, "lowest_plasma_frequency_eV": 5.16, "highest_plasma_frequency_eV": 6.76, "resistivity_times_mean_free_path_along_best_axis_1e-16_ohm_m2": 8.89, "resistivity_times_mean_free_path_along_worst_axis_1e-16_ohm_m2": 15.4}, "structure": {"cell": {"a": 4.32, "c": 11.687}, "sites": [["Sr", "2e", 0, 0, 0.25], ["Mg", "2c", 0, 0.5, 0], ["Zn", "2d", 0, 0.5, 0.5], ["Zn", "4h", 0.5, 0.5, 0.1391]], "relaxed_in": "r²SCAN", "starting_structure": "a calculated one from the Alexandria database"}, "ground_state": {"method": "r²SCAN", "program": "dft", "energy_above_hull_meV_per_atom": 35, "magnetic_order": "none"}, "notes_on_the_results": {"notes": ["The plasma frequency is 6.76 eV in the ab plane and 5.16 along c, with a root mean square of 6.28. On their own k-mesh, these sums have 0.52 states per eV and atom at the Fermi level.", "The resistivity times λ is 8.89 × 10⁻¹⁶ Ω m² in the ab plane and 15.4 along c, with a harmonic mean of 10.4."]}, "run_times": {"this_property": ["r²SCAN single point with band energies (10 atoms, 196 k-points, bands at 45 k-points): 18 s on 4 vCPUs (AMD EPYC).", "r²SCAN single point with band energies, 9 runs (10 atoms, 196 k-points): from 10 s (bands at 105 k-points) to 26 s (bands at 594 k-points) on 16 vCPUs (AMD EPYC), summing to 2.4 min.", "BoltzTraP2, band interpolation and Boltzmann transport, 5 runs (10 atoms, 10 bands): from 9 s (45 irreducible k-points) to 25 s (1,518 irreducible k-points) on 4 vCPUs (AMD EPYC), summing to 82 s.", "Together these used 44 vCPU-minutes."]}}